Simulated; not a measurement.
{"formula": "NbRuRhGa", "space_group": "I-4m2", "property": "orbital make-up of the electronic states", "method": {"name": "r²SCAN, with Löwdin's projections of the states", "program": "our DFT code", "known_error": "In our tests on 61 crystals, our DFT code and VASP agreed within 0.05 eV on a centre and 1 point on a share nine times in ten, but another choice of orbitals often changes a share by 10 to 60% of itself, and typically moves a centre by 0.1 eV, or by 0.3 for an early metal's d and 0.7 for a metal's p."}, "notes": ["Our DFT code projects the states on free atoms' orbitals, made orthogonal by Löwdin's method, and our own script averages over energy, so counts and shares are approximate.", "A shell's centre is the mean energy of the middle 80% of its filled states, over all its element's atoms, and its marks are the means around their 10% and 90% points. Its count includes its share of the bonds, so a formally empty shell has one too.", "Energies are from the Fermi level, and states are counted down to −12 eV, or −17 for Nb 4d, Ga 4s and Ga 4p. A shell may have gaps between its marks, so its centre is a mean and needn't be a level. Weight in a distant band can pull a mark far out, and the centre too.", "Densities of states are of both spins, and are converged to about 5%, except beside narrow peaks and in dips. Those at the Fermi level are averaged over about 0.1 eV, so beside a steep edge they take in its tail.", "The rest of the states lies in shells that aren't named, such as most elements' outer s, or in no orbital, as between the atoms. Most metals' empty p shells aren't projected on, so their neighbours' counts and shares take in part of that weight."], "values": {"filled_shells": {"Nb 4d": {"electrons_per_atom": 4.0, "centre_eV": -3.44, "lower_mark_eV": -5.9, "upper_mark_eV": -1.2}, "Ru 4d": {"electrons_per_atom": 7.4, "centre_eV": -2.67, "lower_mark_eV": -4.9, "upper_mark_eV": -1.1}, "Rh 4d": {"electrons_per_atom": 8.2, "centre_eV": -3.3, "lower_mark_eV": -5.0, "upper_mark_eV": -1.3}, "Ga 4s": {"electrons_per_atom": 1.1, "centre_eV": -7.62, "lower_mark_eV": -8.9, "upper_mark_eV": -2.2}, "Ga 4p": {"electrons_per_atom": 2.3, "centre_eV": -3.89, "lower_mark_eV": -5.7, "upper_mark_eV": -1.2}}, "states_at_the_fermi_level_per_eV_per_atom": 0.29, "mean_states_per_eV_per_atom_in_ranges_from_the_fermi_level": {"−1.5 to 0 eV": 0.62, "−0.3 to 0 eV": 0.32, "0 to 0.3 eV": 0.32, "0 to 1.5 eV": 0.71}, "shares_at_the_fermi_level_percent": {"Nb 4d": 29, "Ru 4d": 27, "Rh 4d": 25, "Ga 4p": 12, "Ga 4s": 1, "the rest": 6}, "states_at_the_fermi_level_per_eV_per_atom_of_its_element": {"Nb 4d": 0.34, "Ru 4d": 0.32, "Rh 4d": 0.29, "Ga 4s": 0.014, "Ga 4p": 0.14}}, "structure": {"cell": {"a": 4.145, "c": 6.853}, "sites": [["Nb", "2a", 0, 0, 0], ["Ru", "2c", 0, 0.5, 0.25], ["Rh", "2d", 0, 0.5, 0.75], ["Ga", "2b", 0, 0, 0.5]], "relaxed_in": "r²SCAN", "starting_structure": "a calculated one from the Alexandria database"}, "ground_state": {"method": "r²SCAN", "program": "our DFT code", "energy_above_hull_meV_per_atom": 55, "magnetic_order": "none"}, "notes_on_the_results": {"notes": ["Within 1.5 eV of the Fermi level the density of states, per eV and atom and averaged over about 0.1 eV, is highest (1.45) at −1.40 eV. Within 1.5 eV of the Fermi level it is lowest (0.29) at the Fermi level."]}, "run_times": {"this_property": ["Our DFT code, r²SCAN single point with density of states (4 atoms, 10×10×10 k-mesh, 19×19×19 k-mesh for the density of states): 56 s on 4 vCPUs (AMD EPYC)."]}}